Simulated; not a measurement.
{"formula": "C12H10N2S2Sn", "space_group": "P-1", "property": "Bader charges", "method": {"name": "r²SCAN+rVV10, with Bader's analysis of the density", "program": "our DFT code", "known_error": "In our tests on over 100 crystals, our DFT code's and VASP's mean charges of an element differed by 0.01 e in the median, and by about 0.3 e at most, in perchlorates, where our DFT code's match a calculation with all the electrons."}, "notes": ["Sites are numbered by element in the order of the structure's list, and are given only where an element's atoms differ by 0.05 e or more.", "A Bader charge is not an oxidation state: in a salt it's usually smaller, and in an alloy it also counts how the atoms share the space.", "Our own script averages the atoms' charges, and gives any maximum of the density on a bond between two like atoms of a non-metal or metalloid to those atoms.", "The values leave out spin–orbit coupling.", "The remaining notes are on the crystal's structure and ground state.", "In a crystal of molecules, the gap in r²SCAN+rVV10 was typically 35 to 45% narrower than by G₀W₀ in our tests."], "values": {"mean_charges_e": {"N": -1.51, "H": 0.05, "Sn": 1.81, "C": -0.1, "S": 0.95}, "charges_of_unlike_sites_e": {"N1": -1.62, "N2": -1.41, "C1": -0.03, "C2": -0.05, "C3": -0.39, "C4": -0.03, "C5": -0.4, "C6": -0.05, "C7": -0.03, "C8": -0.04, "C9": -0.04, "C10": -0.03, "C11": -0.04, "C12": -0.03, "S1": 0.17, "S2": 1.72}, "mean_basin_volumes_Å3": {"N": 16.4, "H": 6.6, "Sn": 16.7, "C": 12.0, "S": 22.5}}, "structure": {"cell": {"a": 8.843, "b": 9.154, "c": 9.422, "alpha": 63.1, "beta": 66.73, "gamma": 70.46}, "sites": [["N", "2i", 0.147, 0.4473, 0.027], ["N", "2i", 0.3184, 0.417, 0.2151], ["H", "2i", 0.0119, 0.7893, 0.5286], ["H", "2i", 0.0529, 0.1977, 0.6954], ["H", "2i", 0.1597, 1.02, 0.3277], ["H", "2i", 0.1588, 0.9009, 0.7354], ["H", "2i", 0.2844, 0.1333, 0.05], ["H", "2i", 0.3237, 0.7198, 0.9336], ["H", "2i", 0.3796, 0.8371, 0.0965], ["H", "2i", 0.4073, 0.2473, 0.4976], ["H", "2i", 0.4468, 0.5224, 0.7037], ["H", "2i", 0.4521, 1.0036, 0.3143], ["Sn", "2i", 0.0757, 0.4513, 0.8179], ["C", "2i", 0.1276, 0.1205, 0.7809], ["C", "2i", 0.1392, 0.7805, 0.5238], ["C", "2i", 0.1633, 0.1888, 0.8673], ["C", "2i", 0.1858, 0.9525, 0.8043], ["C", "2i", 0.2173, 0.6398, 0.6318], ["C", "2i", 0.2231, 0.9111, 0.4096], ["C", "2i", 0.2556, 0.0852, 0.9797], ["C", "2i", 0.2777, 0.8505, 0.9167], ["C", "2i", 0.3112, 0.9163, 1.0058], ["C", "2i", 0.3816, 0.6303, 0.6222], ["C", "2i", 0.3864, 0.9017, 0.4018], ["C", "2i", 0.4658, 0.7606, 0.5076], ["S", "2i", 0.1434, 0.4957, 0.3321], ["S", "2i", 0.3201, 0.3933, 0.0599]], "relaxed_in": "r²SCAN+rVV10", "starting_structure": "a measured one from the Crystallography Open Database"}, "ground_state": {"method": "r²SCAN+rVV10", "program": "our DFT code", "energy_above_hull_meV_per_atom": 313, "magnetic_order": "none"}, "run_times": {"this_property": ["Our DFT code, r²SCAN+rVV10 single point with Bader charges (54 atoms, 80 k-points): 38 s on 16 vCPUs (AMD EPYC)."]}}